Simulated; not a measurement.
{"material": "Al₀.₁₂₅Ga₀.₈₇₅N/In₀.₀₆₂₅Al₀.₉₃₇₅N on GaN(0001)", "family": "junctions of wurtzite nitrides and oxides", "design": {"substrate": "GaN", "face": "0001", "first": "Al0.125Ga0.875N", "second": "In0.0625Al0.9375N"}, "junction": "Al₀.₁₂₅Ga₀.₈₇₅N/In₀.₀₆₂₅Al₀.₉₃₇₅N on GaN(0001)", "substrate": "GaN", "face": "0001", "method": "VASP. Each layer is strained to the substrate's lattice and relaxed in r²SCAN+rVV10. Its band edges are HSE06's, plus the shift that spin–orbit coupling gives the valence edge in r²SCAN. A superlattice of the two, relaxed in r²SCAN, lines them up. An alloy's conduction edge is the centre of its lowest unfolded valley.", "check_against_measurements": {"summary": "Against ten measured wurtzite junctions, all with GaN or ZnO as one side, changes in the barrier for holes were worse than predicting none. That comes from ScAlN on GaN, which missed a second-hand value (Jin et al., 2020, as quoted by Lonergan et al., 2026) by 0.79 eV. Our DFT code gives the same barrier within 0.01, and the cause is unchecked. Scandium was left out of these rules after that was seen. The other nine missed by 0.07 on average, where their measured barriers average only 0.11 and none is over 0.25, so they miss the bar too. Of four barriers for electrons, two came out at about half the measured value, and one at over twice it. Larger barriers are unchecked, and the gaps weren't scored.", "properties": {"barrier for electrons": {"bar": "missed, with only four measured junctions against the six needed, which were 0.18 eV off on barriers that average 0.33", "least_change_taken_as_resolved": "0.35 eV"}, "barrier for holes": {"bar": "missed, with an error in a change of 0.25 eV, or 0.09 without one junction with scandium, where predicting no change has 0.17 and the bar is half of that", "least_change_taken_as_resolved": "0.35 eV"}}, "failed": {"barrier for holes, counting one junction with scandium, which was then left out of the family": "an error in a change of 0.25 eV, against a bar of 0.09 and 0.17 for predicting no change"}}, "limits": "The atoms are at rest and the interfaces abrupt. Each layer is taken as coherent and uniform, whether or not it could be grown so. This method's gaps are mostly too small, by up to about 0.3 eV in cubic III–V compounds, 0.5 in cubic II–VI ones and 0.9 in ZnO, so it can close a narrow gap that is really open. On this polar face the layers' polarisation gives them fields. The barriers are the steps at the interfaces, without those. An alloy's small cell can split its top valence bands without any strain, which lifts its valence edge. The small cell also mixes the valleys, so the conduction edge can lie 0.3 eV above the cell's lowest level, and is then uncertain by about 0.1. The line-up is the mean over two cuts of the alloy's cell, of which the first is shown.", "definition": "A barrier is the step in energy that a carrier meets in passing from the first layer into the second, as the mean of the superlattice's two interfaces. For electrons it is the second layer's conduction edge less the first's, and for holes the first layer's valence edge less the second's.", "barriers_eV": {"HSE06": {"electrons": 0.826, "holes": 0.425}, "HSE06 with spin–orbit coupling": {"electrons": 0.826, "holes": 0.426}}, "alignment_as_calculated": "of type I, with both carriers in the first layer", "fields_along_0001_in_the_superlattices_layers_MV_per_cm": [-4.0, 4.2], "first_layer": {"material": "Al0.125Ga0.875N", "cell": "one special quasirandom structure of 32 atoms", "unstrained_a_by_Vegards_law_A": 3.172, "mean_strain_in_plane_percent": 0.32, "strain_along_growth_axis_percent": -0.09, "mean_tensile_stress_in_plane_GPa": 1.6, "mean_bond_lengths_A": {"Al–N": 1.899, "Ga–N": 1.949}, "band_gap_eV": {"HSE06": 3.467, "HSE06 with spin–orbit coupling": 3.466}, "HSE06_valleys_above_conduction_edge_eV": {"Γ": [0.0], "U": [2.03, 2.03, 2.03], "K": [2.87], "M": [2.89, 2.9, 2.89]}, "r2SCAN_splitting_of_top_two_valence_bands_by_strain_and_the_cells_low_symmetry_eV": 0.006, "structure_before_relaxing": {"cell_A": [[6.364, 0.0, 0.0], [-3.182, 5.511, 0.0], [0.0, 0.0, 10.291]], "symbols": ["Al", "N", "Ga", "N", "Ga", "N", "Ga", "N", "Ga", "N", "Al", "N", "Ga", "N", "Ga", "N", "Ga", "N", "Ga", "N", "Ga", "N", "Ga", "N", "Ga", "N", "Ga", "N", "Ga", "N", "Ga", "N"], "positions_A": [[0.0, 1.837, 1.286], [0.0, 1.837, 3.216], [1.591, 0.919, 3.859], [1.591, 0.919, 0.643], [0.0, 1.837, 6.432], [0.0, 1.837, 8.361], [1.591, 0.919, 9.004], [1.591, 0.919, 5.788], [-1.591, 4.593, 1.286], [-1.591, 4.593, 3.216], [0.0, 3.674, 3.859], [0.0, 3.674, 0.643], [-1.591, 4.593, 6.432], [-1.591, 4.593, 8.361], [0.0, 3.674, 9.004], [0.0, 3.674, 5.788], [3.182, 1.837, 1.286], [3.182, 1.837, 3.216], [4.773, 0.919, 3.859], [4.773, 0.919, 0.643], [3.182, 1.837, 6.432], [3.182, 1.837, 8.361], [4.773, 0.919, 9.004], [4.773, 0.919, 5.788], [1.591, 4.593, 1.286], [1.591, 4.593, 3.216], [3.182, 3.674, 3.859], [3.182, 3.674, 0.643], [1.591, 4.593, 6.432], [1.591, 4.593, 8.361], [3.182, 3.674, 9.004], [3.182, 3.674, 5.788]]}, "structure_after_relaxing": {"cell_A": [[6.364, 0.0, 0.0], [-3.182, 5.511, 0.0], [0.0, 0.0, 10.3]], "symbols": ["Al", "N", "Ga", "N", "Ga", "N", "Ga", "N", "Ga", "N", "Al", "N", "Ga", "N", "Ga", "N", "Ga", "N", "Ga", "N", "Ga", "N", "Ga", "N", "Ga", "N", "Ga", "N", "Ga", "N", "Ga", "N"], "positions_A": [[0.0, 1.84, 1.289], [-0.0, 1.879, 3.19], [1.584, 0.922, 3.846], [1.553, 0.937, 0.676], [0.0, 1.844, 6.422], [-0.0, 1.839, 8.37], [1.587, 0.919, 9.016], [1.589, 0.919, 5.796], [-1.587, 4.592, 1.289], [-1.556, 4.574, 3.244], [-0.0, 3.668, 3.84], [0.0, 3.633, 0.67], [-1.582, 4.589, 6.421], [-1.586, 4.593, 8.376], [-0.0, 3.671, 9.018], [-0.0, 3.671, 5.739], [3.182, 1.836, 1.28], [3.182, 1.838, 3.225], [4.78, 0.922, 3.846], [4.811, 0.937, 0.676], [3.182, 1.835, 6.431], [3.182, 1.834, 8.385], [4.777, 0.919, 9.016], [4.775, 0.919, 5.796], [1.587, 4.592, 1.289], [1.556, 4.574, 3.244], [3.182, 3.676, 3.855], [3.182, 3.677, 0.654], [1.582, 4.589, 6.421], [1.586, 4.593, 8.376], [3.182, 3.676, 9.005], [3.182, 3.674, 5.805]]}}, "second_layer": {"material": "In0.0625Al0.9375N", "cell": "one special quasirandom structure of 32 atoms", "unstrained_a_by_Vegards_law_A": 3.129, "mean_strain_in_plane_percent": 1.69, "strain_along_growth_axis_percent": -0.89, "mean_tensile_stress_in_plane_GPa": 7.5, "mean_bond_lengths_A": {"Al–N": 1.911, "In–N": 2.098}, "band_gap_eV": {"HSE06": 4.718, "HSE06 with spin–orbit coupling": 4.718}, "HSE06_valleys_above_conduction_edge_eV": {"Γ": [0.0], "U": [1.27, 1.27, 1.27], "K": [1.58], "M": [1.94, 1.94, 1.94]}, "r2SCAN_splitting_of_top_two_valence_bands_by_strain_and_the_cells_low_symmetry_eV": 0.14, "structure_before_relaxing": {"cell_A": [[6.364, 0.0, 0.0], [-3.182, 5.511, 0.0], [0.0, 0.0, 9.933]], "symbols": ["In", "N", "Al", "N", "Al", "N", "Al", "N", "Al", "N", "Al", "N", "Al", "N", "Al", "N", "Al", "N", "Al", "N", "Al", "N", "Al", "N", "Al", "N", "Al", "N", "Al", "N", "Al", "N"], "positions_A": [[0.0, 1.837, 1.242], [0.0, 1.837, 3.104], [1.591, 0.919, 3.725], [1.591, 0.919, 0.621], [0.0, 1.837, 6.208], [0.0, 1.837, 8.071], [1.591, 0.919, 8.692], [1.591, 0.919, 5.588], [-1.591, 4.593, 1.242], [-1.591, 4.593, 3.104], [0.0, 3.674, 3.725], [0.0, 3.674, 0.621], [-1.591, 4.593, 6.208], [-1.591, 4.593, 8.071], [0.0, 3.674, 8.692], [0.0, 3.674, 5.588], [3.182, 1.837, 1.242], [3.182, 1.837, 3.104], [4.773, 0.919, 3.725], [4.773, 0.919, 0.621], [3.182, 1.837, 6.208], [3.182, 1.837, 8.071], [4.773, 0.919, 8.692], [4.773, 0.919, 5.588], [1.591, 4.593, 1.242], [1.591, 4.593, 3.104], [3.182, 3.674, 3.725], [3.182, 3.674, 0.621], [1.591, 4.593, 6.208], [1.591, 4.593, 8.071], [3.182, 3.674, 8.692], [3.182, 3.674, 5.588]]}, "structure_after_relaxing": {"cell_A": [[6.364, 0.0, 0.0], [-3.182, 5.511, 0.0], [0.0, 0.0, 9.945]], "symbols": ["In", "N", "Al", "N", "Al", "N", "Al", "N", "Al", "N", "Al", "N", "Al", "N", "Al", "N", "Al", "N", "Al", "N", "Al", "N", "Al", "N", "Al", "N", "Al", "N", "Al", "N", "Al", "N"], "positions_A": [[-0.0, 1.837, 1.216], [-0.0, 1.837, 3.35], [1.608, 0.909, 3.757], [1.719, 0.845, 0.572], [-0.0, 1.837, 6.182], [-0.0, 1.837, 8.109], [1.61, 0.907, 8.631], [1.604, 0.911, 5.653], [-1.579, 4.6, 1.208], [-1.586, 4.596, 3.134], [-0.0, 3.694, 3.757], [0.0, 3.822, 0.572], [-1.6, 4.588, 6.194], [-1.604, 4.585, 8.084], [0.0, 3.697, 8.631], [-0.0, 3.689, 5.653], [3.182, 1.823, 1.208], [3.182, 1.831, 3.134], [4.756, 0.909, 3.757], [4.645, 0.845, 0.572], [3.182, 1.847, 6.194], [3.182, 1.853, 8.084], [4.754, 0.907, 8.631], [4.76, 0.911, 5.653], [1.579, 4.6, 1.208], [1.586, 4.596, 3.134], [3.182, 3.674, 3.692], [3.182, 3.674, 0.655], [1.6, 4.588, 6.194], [1.604, 4.585, 8.084], [3.182, 3.674, 8.674], [3.182, 3.674, 5.6]]}}, "superlattice_before_relaxing": {"cell_A": [[6.364, 0.0, 0.0], [-3.182, 5.511, 0.0], [0.0, 0.0, 30.368]], "symbols": ["Al", "N", "Ga", "N", "Ga", "N", "Ga", "N", "Ga", "N", "Al", "N", "Ga", "N", "Ga", "N", "Ga", "N", "Ga", "N", "Ga", "N", "Ga", "N", "Ga", "N", "Ga", "N", "Ga", "N", "Ga", "N", "Al", "N", "Ga", "N", "Ga", "N", "Al", "N", "Ga", "N", "Ga", "N", "Ga", "N", "Ga", "N", "In", "N", "Al", "N", "Al", "N", "Al", "N", "Al", "N", "Al", "N", "Al", "N", "Al", "N", "Al", "N", "Al", "N", "Al", "N", "Al", "N", "Al", "N", "Al", "N", "Al", "N", "Al", "N", "In", "N", "Al", "N", "Al", "N", "Al", "N", "Al", "N", "Al", "N", "Al", "N", "Al", "N"], "positions_A": [[0.0, 1.84, 1.289], [0.0, 1.879, 3.19], [1.584, 0.922, 3.846], [1.553, 0.937, 0.676], [0.0, 1.844, 6.422], [0.0, 1.839, 8.37], [1.587, 0.919, 9.016], [1.589, 0.919, 5.796], [-1.587, 4.592, 1.289], [-1.556, 4.574, 3.244], [0.0, 3.668, 3.84], [0.0, 3.633, 0.67], [-1.582, 4.589, 6.421], [-1.586, 4.593, 8.376], [0.0, 3.671, 9.018], [0.0, 3.671, 5.739], [3.182, 1.836, 1.28], [3.182, 1.838, 3.225], [4.78, 0.922, 3.846], [4.811, 0.937, 0.676], [3.182, 1.835, 6.431], [3.182, 1.834, 8.385], [4.777, 0.919, 9.016], [4.775, 0.919, 5.796], [1.587, 4.592, 1.289], [1.556, 4.574, 3.244], [3.182, 3.676, 3.855], [3.182, 3.677, 0.654], [1.582, 4.589, 6.421], [1.586, 4.593, 8.376], [3.182, 3.676, 9.005], [3.182, 3.674, 5.805], [0.0, 1.84, 11.589], [0.0, 1.879, 13.49], [1.584, 0.922, 14.146], [1.553, 0.937, 10.976], [-1.587, 4.592, 11.59], [-1.556, 4.574, 13.545], [0.0, 3.668, 14.14], [0.0, 3.633, 10.97], [3.182, 1.836, 11.58], [3.182, 1.838, 13.525], [4.78, 0.922, 14.146], [4.811, 0.937, 10.976], [1.587, 4.592, 11.59], [1.556, 4.574, 13.545], [3.182, 3.676, 14.155], [3.182, 3.677, 10.955], [-0.0, 1.837, 16.667], [-0.0, 1.837, 18.8], [1.608, 0.909, 19.207], [1.719, 0.845, 16.023], [-0.0, 1.837, 21.633], [-0.0, 1.837, 23.559], [1.61, 0.907, 24.082], [1.604, 0.911, 21.103], [-1.579, 4.6, 16.658], [-1.586, 4.596, 18.585], [-0.0, 3.694, 19.207], [-0.0, 3.822, 16.023], [-1.6, 4.588, 21.644], [-1.604, 4.585, 23.534], [-0.0, 3.697, 24.082], [-0.0, 3.689, 21.103], [3.182, 1.823, 16.658], [3.182, 1.831, 18.585], [4.756, 0.909, 19.207], [4.645, 0.845, 16.023], [3.182, 1.847, 21.644], [3.182, 1.853, 23.534], [4.754, 0.907, 24.082], [4.76, 0.911, 21.103], [1.579, 4.6, 16.658], [1.586, 4.596, 18.585], [3.182, 3.674, 19.143], [3.182, 3.674, 16.105], [1.6, 4.588, 21.644], [1.604, 4.585, 23.534], [3.182, 3.674, 24.124], [3.182, 3.674, 21.05], [-0.0, 1.837, 26.612], [-0.0, 1.837, 28.745], [1.608, 0.909, 29.152], [1.719, 0.845, 25.968], [-1.579, 4.6, 26.603], [-1.586, 4.596, 28.53], [-0.0, 3.694, 29.152], [-0.0, 3.822, 25.968], [3.182, 1.823, 26.603], [3.182, 1.831, 28.53], [4.756, 0.909, 29.152], [4.645, 0.845, 25.968], [1.579, 4.6, 26.603], [1.586, 4.596, 28.53], [3.182, 3.674, 29.088], [3.182, 3.674, 26.05]]}, "superlattice_after_relaxing": {"cell_A": [[6.364, 0.0, 0.0], [-3.182, 5.511, 0.0], [0.0, 0.0, 30.368]], "symbols": ["Al", "N", "Ga", "N", "Ga", "N", "Ga", "N", "Ga", "N", "Al", "N", "Ga", "N", "Ga", "N", "Ga", "N", "Ga", "N", "Ga", "N", "Ga", "N", "Ga", "N", "Ga", "N", "Ga", "N", "Ga", "N", "Al", "N", "Ga", "N", "Ga", "N", "Al", "N", "Ga", "N", "Ga", "N", "Ga", "N", "Ga", "N", "In", "N", "Al", "N", "Al", "N", "Al", "N", "Al", "N", "Al", "N", "Al", "N", "Al", "N", "Al", "N", "Al", "N", "Al", "N", "Al", "N", "Al", "N", "Al", "N", "Al", "N", "Al", "N", "In", "N", "Al", "N", "Al", "N", "Al", "N", "Al", "N", "Al", "N", "Al", "N", "Al", "N"], "positions_A": [[0.0, 1.841, 1.263], [-0.0, 1.88, 3.179], [1.581, 0.924, 3.832], [1.567, 0.929, 0.686], [-0.0, 1.844, 6.409], [-0.0, 1.841, 8.364], [1.585, 0.921, 9.001], [1.588, 0.92, 5.791], [-1.592, 4.589, 1.298], [-1.559, 4.572, 3.255], [-0.0, 3.666, 3.831], [0.0, 3.65, 0.678], [-1.581, 4.591, 6.407], [-1.583, 4.596, 8.37], [-0.0, 3.67, 9.003], [-0.0, 3.67, 5.735], [3.182, 1.841, 1.289], [3.182, 1.842, 3.235], [4.783, 0.924, 3.832], [4.797, 0.929, 0.686], [3.182, 1.832, 6.417], [3.182, 1.832, 8.38], [4.779, 0.921, 9.001], [4.776, 0.92, 5.791], [1.592, 4.589, 1.298], [1.559, 4.572, 3.255], [3.182, 3.677, 3.859], [3.182, 3.677, 0.631], [1.58, 4.591, 6.407], [1.583, 4.595, 8.37], [3.182, 3.678, 8.977], [3.182, 3.674, 5.812], [-0.0, 1.842, 11.583], [0.0, 1.881, 13.504], [1.605, 0.911, 14.107], [1.55, 0.94, 10.969], [-1.593, 4.591, 11.56], [-1.566, 4.569, 13.514], [-0.0, 3.695, 14.105], [-0.0, 3.632, 10.964], [3.182, 1.844, 11.547], [3.182, 1.852, 13.494], [4.758, 0.911, 14.107], [4.814, 0.94, 10.969], [1.593, 4.591, 11.56], [1.566, 4.569, 13.515], [3.182, 3.678, 14.15], [3.182, 3.68, 10.929], [0.0, 1.849, 16.681], [0.0, 1.837, 18.805], [1.607, 0.907, 19.22], [1.718, 0.847, 16.052], [0.0, 1.835, 21.65], [0.0, 1.835, 23.566], [1.612, 0.905, 24.097], [1.603, 0.909, 21.107], [-1.573, 4.598, 16.67], [-1.582, 4.592, 18.588], [0.0, 3.691, 19.226], [-0.0, 3.824, 15.991], [-1.6, 4.586, 21.66], [-1.605, 4.583, 23.54], [0.0, 3.696, 24.097], [0.0, 3.687, 21.111], [3.182, 1.826, 16.682], [3.182, 1.829, 18.595], [4.757, 0.907, 19.22], [4.646, 0.847, 16.052], [3.182, 1.845, 21.657], [3.182, 1.851, 23.538], [4.753, 0.905, 24.097], [4.761, 0.909, 21.107], [1.573, 4.598, 16.67], [1.582, 4.592, 18.588], [3.182, 3.674, 19.156], [3.182, 3.676, 16.137], [1.6, 4.586, 21.66], [1.605, 4.583, 23.54], [3.182, 3.672, 24.141], [3.182, 3.674, 21.055], [0.0, 1.835, 26.621], [0.0, 1.836, 28.739], [1.604, 0.909, 29.165], [1.721, 0.843, 25.972], [-1.577, 4.599, 26.618], [-1.585, 4.596, 28.535], [0.0, 3.69, 29.161], [0.0, 3.821, 25.972], [3.182, 1.82, 26.62], [3.182, 1.829, 28.538], [4.76, 0.909, 29.165], [4.644, 0.843, 25.972], [1.578, 4.599, 26.618], [1.585, 4.596, 28.535], [3.182, 3.675, 29.099], [3.182, 3.672, 26.057]]}, "run_times": ["r²SCAN+rVV10 relaxation of a strained layer in VASP, 2 runs (32 atoms): 1,321 to 1,412 s each on 16 vCPUs (AMD EPYC, Intel Xeon).", "r²SCAN and HSE06 levels of a strained layer in VASP, 2 runs (32 atoms): 940 to 2,691 s each on 16 vCPUs (AMD EPYC, Intel Xeon).", "r²SCAN levels of a strained layer, without and with spin–orbit coupling, in VASP, 2 runs (32 atoms): 474 to 847 s each on 16 vCPUs (AMD EPYC, Intel Xeon).", "r²SCAN relaxation of the superlattice in VASP, 2 runs (96 atoms): 1,979 to 2,389 s each on 60 vCPUs (AMD EPYC, Intel Xeon)."]}